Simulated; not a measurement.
{"material": "amorphous Ti₆₂Mg₃₈ oxide", "nominal_atomic_percent": {"Mg": 14.5, "O": 61.83, "Ti": 23.66}, "how_its_cells_were_made": "The learned potential PET-MAD-S 1.6 cooled 6 melts of about 101 atoms (starting temperature 2800 to 3300 K) at 61 to 73 K/ps, with its pressure corrected to DFT's, to 45% of their starting temperature, and then to 300 K in a few ps. VASP, in r²SCAN+rVV10 without spin, then relaxed each glass's atoms and volume at 0 K. Springs kept the hot anions from pairing. So fast a quench leaves more disorder than a real glass has, and the composition may really crystallise or unmix.", "cell": "Number 1 of 6. One cell's values scatter about the glass's.", "atoms_in_the_cell": {"Mg": 15, "O": 63, "Ti": 24}, "structure": {"method": "A learned potential's quench, last relaxed in r²SCAN+rVV10 by our DFT code.", "cubic_cell_side_angstrom": 10.429, "positions_angstrom": {"Mg": [[4.35, 4.97, 4.66], [5.69, 0.22, 1.91], [9.94, 6.28, 0.48], [1.32, 2.88, 6.17], [1.2, 1.29, 8.68], [6.77, 3.29, 6.2], [4.22, 5.01, 10.26], [3.89, 3.66, 7.37], [2.59, 9.5, 0.03], [9.48, 4.09, 3.33], [4.88, 7.98, 1.43], [0.89, 3.81, 1.01], [8.24, 8.51, 6.51], [0.76, 1.53, 2.96], [8.3, 9.81, 2.89]], "O": [[7.44, 2.82, 9.94], [5.63, 4.39, 3.27], [4.39, 0.39, 5.4], [2.81, 5.55, 3.47], [10.26, 4.54, 9.83], [2.1, 8.64, 7.5], [0.28, 2.87, 4.46], [8.06, 3.13, 4.46], [4.54, 3.04, 10.31], [1.96, 3.13, 8.15], [9.64, 1.56, 9.48], [1.19, 6.7, 8.7], [0.94, 7.43, 3.77], [0.81, 9.65, 9.57], [7.31, 1.31, 2.15], [2.07, 0.9, 6.84], [3.23, 5.23, 8.51], [9.44, 7.96, 9.77], [4.68, 7.29, 7.39], [3.71, 10.18, 1.71], [2.17, 2.53, 1.73], [10.11, 1.79, 6.88], [6.93, 0.47, 8.47], [9.36, 5.6, 4.7], [1.06, 10.05, 1.99], [9.95, 2.56, 1.74], [7.27, 6.77, 5.99], [2.63, 6.24, 6.04], [2.7, 9.0, 4.87], [3.29, 3.27, 5.39], [7.35, 6.62, 3.2], [6.59, 8.67, 0.39], [7.73, 1.39, 6.36], [4.82, 7.08, 4.52], [9.9, 7.36, 6.81], [2.67, 0.98, 9.97], [5.83, 2.14, 4.89], [9.01, 10.4, 1.02], [5.4, 4.8, 6.36], [8.18, 6.26, 8.32], [0.15, 5.38, 2.15], [4.13, 8.45, 9.94], [0.31, 4.74, 6.96], [3.16, 7.87, 2.52], [5.26, 6.09, 1.11], [1.17, 7.63, 0.85], [7.91, 5.87, 0.35], [6.57, 9.39, 5.78], [9.52, 0.56, 3.95], [9.4, 9.69, 7.63], [6.04, 5.04, 8.96], [7.73, 3.88, 2.04], [5.35, 0.59, 10.39], [2.45, 0.92, 3.85], [5.39, 2.36, 7.61], [8.12, 4.13, 7.34], [8.61, 8.47, 4.47], [4.8, 1.92, 2.63], [9.27, 7.99, 1.94], [2.37, 5.16, 0.66], [6.76, 8.2, 8.37], [4.61, 10.08, 7.72], [6.21, 9.09, 3.01]], "Ti": [[3.51, 1.76, 0.89], [5.85, 2.04, 9.35], [6.67, 5.43, 2.05], [3.96, 1.89, 4.36], [1.17, 4.74, 8.58], [7.67, 7.55, 9.85], [7.8, 4.63, 9.15], [9.55, 7.19, 3.63], [2.95, 6.89, 7.68], [8.79, 0.93, 7.95], [2.51, 9.65, 3.02], [5.52, 9.38, 9.23], [6.12, 6.2, 7.32], [5.99, 0.51, 6.47], [0.34, 8.32, 8.21], [8.69, 1.78, 0.77], [6.43, 7.87, 4.38], [3.07, 9.99, 6.53], [2.75, 7.16, 4.45], [9.18, 5.67, 6.53], [9.28, 1.83, 5.14], [1.9, 6.28, 1.98], [6.62, 2.78, 3.2], [10.34, 9.1, 0.78]]}}, "density": {"method": "The volume that VASP's r²SCAN+rVV10 gave after the learned potential's quench.", "known_error": "It was 4% from the measured density (root mean square) in 45 oxide glasses and dense films.", "g_per_cm3": 3.69}, "thermal_conductivity": {"method": "Calculated by the harmonic theory of Allen and Feldman, in r²SCAN+rVV10 without spin, by our plane-wave PAW DFT code. That relaxed the cell's atoms again at its volume, to 0.003 eV/Å, and found its force constants by perturbation theory, at 500 eV and Γ. They were interpolated to 4×4×4 wavevectors, with the long-ranged forces of the Born charges. A mode's diffusivity sums its couplings to the others by the heat flux, and we gave that sum's delta function a Gaussian's standard deviation of 1.2 meV, which is four spacings of the lower half of the modes. The modes have Bose–Einstein statistics, and the structure is frozen at every temperature. Anharmonicity, the long free paths of sound waves, any electrons' heat and a film's interfaces are left out.", "known_error": "It usually reads low, and it failed its check on films. For about 55 bulk oxide glasses at room temperature, it gave a median 0.8 of the measured value, and 0.65 to 1.1 for eight in ten. About a quarter of those were measured as diffusivities, which we multiplied by our own heat capacities. For 19 oxide and nitride films the median was 0.8 too, but that range was 0.5 to 1.6, and it predicted the changes between one laboratory's films no better than assuming none. In–Zn and In–Ga–Zn oxides read 0.45 to 0.75, and no oxide of Hf or Zr could be checked. Other temperatures are nearly unchecked, and the cold values can be much lower still, as Si₃N₄'s was at 100 K.", "at_300_k_w_per_m_k": 1.28, "along_x_y_and_z_at_300_k_w_per_m_k": [1.32, 1.22, 1.29], "by_temperature_w_per_m_k": {"100 K": 0.548, "150 K": 0.83, "200 K": 1.03, "250 K": 1.18, "300 K": 1.28, "400 K": 1.41, "500 K": 1.48, "600 K": 1.52}}, "dielectric_response": {"method": "Perturbation theory in r²SCAN+rVV10 by our DFT code, on a shifted 2×2×2 mesh, with the ions' part from the harmonic modes at Γ. One soft mode can dominate that part in a cell.", "known_error": "These weren't themselves checked against measurements. In 356 oxide cells both constants were a median 2% above those of a method in VASP, whose static constant erred by about 25% against measured oxides. That one was 1.6 to 1.8 times too high for five of nine films with much La or Zr, and only 0.4 to 0.6 of the four highest measured constants, those of Nb₂O₅, SrTa₂O₆, LaLuO₃ and a bismuth borate.", "electronic_dielectric_constant": 4.54, "static_dielectric_constant": 23.1, "mean_born_charges_e": {"Mg": 2.29, "O": -2.36, "Ti": 4.76}}, "run_times": ["r²SCAN+rVV10 relaxation, perturbation theory with a field and Allen–Feldman sums in our DFT code (102 atoms): 454 s on 16 vCPUs (AMD EPYC)."]}